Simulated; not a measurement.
{"formula": "CuNi(CN)4", "space_group": "Cmcm", "property": "magnetic ground state among collinear orders", "method": {"name": "r²SCAN+rVV10", "program": "dft", "known_error": "On insulators without a U in our tests, it told rightly whether a magnet has a net moment or is an antiferromagnet in 124 of 135, missed measured ordered moments by 0.4 μB on average, and gave an order to 9 of 22 that really have none. Its competing phases and elements may have used one too. Put on one zero, their energies agreed within 0.13 meV per atom in nine of ten, but about one magnetic run in fifty ended in another state."}, "notes": ["The moments are spins alone, and a site's is that within a sphere whose radius is about 0.4 of its atom's shortest bond.", "A label such as N1 counts that element's sites, in the structure's order.", "Without a U, the gap in r²SCAN+rVV10 of a compound with moments on an open d shell can be several times too narrow."], "caution": "Some of these results are doubtful; see the notes after them.", "values": {"magnetic_order": "antiferromagnetic", "kind_of_order_is_decided_in_this_method": true, "net_moment_μB_per_formula_unit": 0.0, "site_moments_μB": {"Cu": [0.7, -0.7], "N1": [0.04, -0.04], "N2": [0.04, -0.04], "N3": [0.04, -0.04]}, "list_of_orders": [{"order": "the ground state's order (spins opposed in all of the Cu–Cu pairs at 3.73 Å, half at 6.35 Å and half at 6.96 Å)", "energy_meV_per_magnetic_atom": -1.4}, {"order": "spins opposed in half of the Cu–Cu pairs at 3.73 Å, half at 6.35 Å and half at 6.96 Å", "energy_meV_per_magnetic_atom": -1.3}, {"order": "spins opposed in none of the Cu–Cu pairs at 3.73 Å, half at 6.35 Å and half at 6.96 Å", "energy_meV_per_magnetic_atom": -1.3}, {"order": "spins opposed in none of the Cu–Cu pairs at 3.73 Å, all at 6.35 Å and all at 6.96 Å", "energy_meV_per_magnetic_atom": -1.2}, {"order": "parallel spins", "energy_meV_per_magnetic_atom": 0}]}, "structure": {"cell": {"a": 9.813, "b": 9.863, "c": 5.981}, "sites": [["Cu", "4c", 0, 0.1126, 0.25], ["Ni", "4c", 0, 0.612, 0.25], ["C", "4c", 0, 0.4266, 0.25], ["C", "4c", 0, 0.7977, 0.25], ["C", "8g", 0.1867, 0.6124, 0.25], ["N", "4c", 0, 0.3091, 0.25], ["N", "4c", 0, 0.9154, 0.25], ["N", "8g", 0.1954, 0.1127, 0.25]], "relaxed_in": "r²SCAN+rVV10", "starting_structure": "a calculated one from the Materials Cloud three-dimensional crystals database, as copied in the data set Massive Atomic Diversity"}, "ground_state": {"method": "r²SCAN+rVV10", "program": "dft", "energy_above_hull_meV_per_atom": 406}, "notes_on_the_results": {"notes": ["By their coarse meshes of k-points, the list's energies can be several meV off.", "Spins are opposed in all of the Cu–Cu pairs at 3.73 Å. The spins form (110) layers 1.6 to 5.4 Å apart, two up and two down.", "This is the lowest state found from ten collinear starts. The list's distances and energies, per Cu, are from rougher runs with fewer k-points, on the structure relaxed from parallel spins. With the full k-points, and relaxed only where that promised a gain, this state lies 1.4 meV per Cu below parallel spins. Relaxing this order promised next to no gain, so its structure is the one to which the parallel start relaxed. The list leaves out further states, from −1.1 up."]}}